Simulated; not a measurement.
{"formula": "Ni2SnGe", "space_group": "P-6m2", "property": "Mössbauer parameters", "of": {"nucleus": "119Sn"}, "method": {"name": "r²SCAN", "program": "dft", "known_error": "In our tests its isomer shifts missed 27 measured ones by 0.12 mm/s on average, and its splittings were typically a quarter off, and too large for tin(II)."}, "notes": ["The parameters are for atoms at rest. Velocities are for the γ ray of 23.87 keV. The splitting has the sign of eQVzz, for the excited level's tabulated quadrupole moment Q of −132 mb (Stone, IAEA, INDC(NDS)-0833, 2021).", "The isomer shift is against CaSnO₃ or SnO₂, from the density at the nucleus by a straight line that is fitted to the measured shifts of 27 sites. How well it ranks similar crystals hasn't been tested.", "Spin–orbit coupling is left out, which can move the gradients at and beside Sn. In our tests it moved some heavy elements' by next to nothing, and Bi's in Bi₂Se₃ by over half."], "values": {"sites": {"Sn": {"isomer_shift_mm_per_s": 1.85, "quadrupole_splitting_mm_per_s": -0.7, "Vzz_1e21_V_per_m2": 8.5, "asymmetry": 0, "Vzz_axis": "along c"}}}, "structure": {"cell": {"a": 3.777, "c": 4.99}, "sites": [["Ni", "2g", 0, 0, 0.263], ["Sn", "1c", "1/3", "2/3", 0], ["Ge", "1f", "2/3", "1/3", 0.5]], "relaxed_in": "r²SCAN", "starting_structure": "a calculated one from the Alexandria database"}, "ground_state": {"method": "r²SCAN", "program": "dft", "energy_above_hull_meV_per_atom": 49, "magnetic_order": "none"}, "notes_on_the_results": {"notes": ["By Löwdin's projections, Sn's valence shell holds 1.51 s and 2.71 p electrons, of which the p orbital along the axis of Vzz holds 0.85 electrons, and the two across it 0.93 each on average. These counts move charge from anions to cations, so they compare only between sites with like neighbours, and to about 0.03 electron. In our tests an imbalance of under 0.2 electron followed the gradient poorly. In a few test crystals an s electron was worth about +3.6 mm/s of shift, and a p electron −0.4.", "The remaining notes are on the crystal's structure and ground state.", "Another structure of this formula, one from Alexandria in space group P2_1/c, lies 19 meV per atom below the crystal."]}, "run_times": {"this_property": ["r²SCAN single point with electric field gradients (4 atoms, 20,700 k-points): 44 s on 16 vCPUs (Intel Xeon).", "r²SCAN single point with electric field gradients (4 atoms, 8,228 k-points): 68 s on 4 vCPUs (Intel Xeon).", "r²SCAN single point (4 atoms, 3,900 k-points): 52 s on 4 vCPUs (Intel Xeon).", "Together these used 20 vCPU-minutes."]}}